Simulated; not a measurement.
{"formula": "NaGaCl3", "space_group": "P2_1/c", "property": "Bader charges", "method": {"name": "r²SCAN+rVV10, with Bader's analysis of the density", "program": "our DFT code", "known_error": "In our tests on over 100 crystals, our DFT code's and VASP's mean charges of an element differed by 0.01 e in the median, and by about 0.3 e at most, in perchlorates, where our DFT code's match a calculation with all the electrons."}, "notes": ["A Bader charge is not an oxidation state: in a salt it's usually smaller, and in an alloy it also counts how the atoms share the space.", "Our own script averages the atoms' charges, and gives any maximum of the density on a bond between two like atoms of a non-metal or metalloid to those atoms.", "The remaining notes are on the crystal's structure and ground state.", "The gap of a halide in r²SCAN+rVV10 is typically 25 to 35% too narrow, by our tests."], "structure": {"cell": {"a": 7.15, "b": 5.932, "c": 13.219, "beta": 111.38}, "sites": [["Na", "4e", 0.1889, 0.061, 0.1613], ["Ga", "4e", 0.3596, 0.5837, 0.4305], ["Cl", "4e", 0.1401, 0.1541, 0.8151], ["Cl", "4e", 0.1522, 0.7673, 0.4945], ["Cl", "4e", 0.4652, 0.6855, 0.8277]], "relaxed_in": "r²SCAN+rVV10", "starting_structure": "a calculated one from the Open Quantum Materials Database"}, "values": {"mean_charges_e": {"Na": 0.89, "Ga": 1.14, "Cl": -0.68}, "mean_basin_volumes_Å3": {"Na": 9.5, "Ga": 15.4, "Cl": 34.9}}, "ground_state": {"method": "r²SCAN+rVV10", "program": "our DFT code", "energy_above_hull_meV_per_atom": 17, "magnetic_order": "none"}, "notes_on_the_results": {"notes": ["The remaining notes are on the crystal's structure and ground state.", "The crystal lies 17 meV per atom above another structure of this formula, one built by analogy with a form of LiGaBr₃, in space group P2_1/m."]}, "run_times": {"this_property": ["Our DFT code, r²SCAN+rVV10 single point with Bader charges (20 atoms, 90 k-points): 14 s on 16 vCPUs (AMD EPYC)."]}}